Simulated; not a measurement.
{"property": "binding energies and charge levels of a defect pair", "host": "β-Ga₂O₃", "formula": "Ga2O3", "space_group": "C2/m", "defect": "Li on a site of Ga next to Si on a site of Ga", "symbol": "Li_Ga–Si_Ga", "method": "The defects' values and the gaps are calculated by DFT, and not measured. The main ones are the hybrid HSE06's, with PBE0's and r²SCAN's beside them where those were obtained. The program is the DFT code (and for some runs version 0.2.0), a plane-wave PAW code, at 420 eV, with one mean-value k-point in each supercell. In every functional the cell is held at r²SCAN's lattice, and the host's sites and the distances between them are r²SCAN's. At each charge r²SCAN relaxed many starts in the small cell (sites, bonds made or broken, spins and random moves), and the best of those in the main cell. HSE06 then relaxed the best few at the charges that might be stable, with further starts where a carrier might settle on one atom. PBE0, whose gap is wider, relaxed HSE06's lowest states again. Charged cells have Kumagai and Oba's correction (Phys. Rev. B 89, 195205), by our own code, with the static permittivity. Band edges are the perfect crystal's in the same functional, a hybrid's from a coarse mesh plus r²SCAN's change to a fine one, and they aren't shifted to the measured gap. As a check of the size, r²SCAN's lowest structures were relaxed again in the large cell. There is no spin–orbit coupling, dispersion term or vibrational energy. Each run's spin is collinear and fixed. Open shells with no net spin were tried only on dangling bonds in a covalent crystal, or where some moments had turned over by themselves. Holes on separate anions were mostly tried only with parallel spins, so their net spin is undecided.", "known_error": "Against 60 measured levels of pairs, most of them in Si and none a deep one in an oxide, this method's HSE06 missed by 0.09 eV on average and by at most 0.42, so close levels or spins may be in the wrong order, and 14 of the 60 came out metastable or at or beyond a band's edge. Against 18 measured binding energies HSE06 missed by 0.21 eV on average and by at most 0.74, nearly always binding too strongly. Other functionals' values weren't checked against measurements. Levels in wide-gap oxides and nitrides are probably less sure, since they move with the share of exact exchange. The large cell moved about 95% of r²SCAN's levels and bindings by 0.09 eV or less, though it tends to move a layered host's further. Searching 61 defects again, with three times the random moves, found a lower state in HSE06 for 5 of them, by 0.2 to 0.5 eV, and at 7 of 183 stable charges.", "definitions": "The two parts are nearest neighbours of their kinds of site, and an interstitial lies beside its partner or on an atom beside it. A binding energy is the separate parts' energy less the pair's, so it's positive where they attract. At a fixed charge the parts share it in the cheapest way that their counted states allow, which may leave a hole (h⁺) or an electron (e⁻) to the crystal. At a given Fermi level each has its own stable charge, and electrons come and go at that level. A neutral defect is the lowest of its neutral state and its charged ones with their carriers given to the crystal, at the band's edge or self-trapped. Each charge has the lowest sites, shape and spin that were found for it, so a level may join states on unlike sites. Levels are thermodynamic. Stable charges, structures and unlabelled values are HSE06's. A level at or just beyond an edge is of a localised state, and may lie inside the real gap, above all where HSE06's is too narrow. Another functional's values are for the same charges, from its own valence band, and may lie outside its own gap. They're left out where no such state was obtained in it, or its lowest isn't counted. A state isn't counted if a carrier has over 30% of its weight spread on the far half of the atoms, so shallow, hydrogen-like levels are missing, and such a donor or acceptor shows as charged across the gap. Nor is one in which the host breaks down at an extreme charge, by joining its anions with more holes than the parts bring or by further atoms leaving their sites, though most that have a milder charge's shape do count, as do most pairs with v_O at +2. Such states weren't searched in full. A state's energy is its cell's less the perfect cell's, with its electrons exchanged at the valence band's top and no reservoir for its atoms. Its nearest atoms are in Å from its middle. An atom's moment is the spin in its share of the cell, which can be a neighbour's dangling bond's. A small v is a vacancy.", "notes_with_values_in_HSE06_unless_they_name_another_method": ["Some of these results are doubtful; see the notes after them."], "band_gap_eV": {"HSE06": 4.18, "PBE0": 4.9, "r2SCAN": 3.03}, "binding_energies": {"at_fixed_charge": [{"reaction": "Li_Ga(0) + Si_Ga(+1) → Li_Ga–Si_Ga(+1)", "binding_eV": {"HSE06": 0.46, "PBE0": 0.46, "r2SCAN": 0.39, "r2SCAN_in_the_large_cell": 0.39}}, {"reaction": "Li_Ga(-1) + Si_Ga(+1) → Li_Ga–Si_Ga(0)", "binding_eV": {"HSE06": 0.69, "PBE0": 0.69, "r2SCAN": 0.73, "r2SCAN_in_the_large_cell": 0.74}}, {"reaction": "Li_Ga(-2) + Si_Ga(+1) → Li_Ga–Si_Ga(-1)", "binding_eV": {"HSE06": 0.97, "PBE0": 0.97, "r2SCAN": 0.96, "r2SCAN_in_the_large_cell": 0.95}}], "by_fermi_level_in_HSE06": [{"fermi_level": "the host's own trapped hole's", "reaction": "Li_Ga(+1) + Si_Ga(+1) + e⁻ → Li_Ga–Si_Ga(+1)", "doubt": "Undecided, since in HSE06 it would move by -0.8 eV with the rearranged states that aren't counted.", "binding_eV": {"HSE06": -0.35}}, {"fermi_level": "mid-gap", "reaction": "Li_Ga(-2) + Si_Ga(+1) → Li_Ga–Si_Ga(-1)", "binding_eV": {"HSE06": 0.97}}, {"fermi_level": "the conduction band's bottom", "reaction": "Li_Ga(-2) + Si_Ga(+1) → Li_Ga–Si_Ga(-1)", "binding_eV": {"HSE06": 0.97}}], "between_neutral_defects_in_HSE06": {"binding_eV": {"HSE06": 3.53}, "with_their_carriers_in_the_crystal": ["Si_Ga(+1)"]}, "further_apart_in_r2SCAN": {"charge": -1, "about": "Some pairings beyond nearest neighbours, on the nearest pair's kinds of site, each relaxed once at its spin, with no search. A negative energy means that it's bound more strongly.", "pairings": [{"sites_apart_Å": 4.47, "energy_above_the_nearest_pair_eV": {"r2SCAN": 0.34}}]}}, "stable_charges_in_HSE06": [1, 0, -1], "charge_transition_levels": [{"transition": "(+1/0)", "above_valence_band_eV": {"HSE06": 1.11, "PBE0": 1.5, "r2SCAN": 0.26, "r2SCAN_in_the_large_cell": 0.27}, "below_conduction_band_in_HSE06_eV": 3.07}, {"transition": "(0/-1)", "above_valence_band_eV": {"HSE06": 1.33, "PBE0": 1.71, "r2SCAN": 0.61, "r2SCAN_in_the_large_cell": 0.64}, "below_conduction_band_in_HSE06_eV": 2.85}], "parts_alone": {"Li_Ga": {"stable_charges_in_HSE06": [1, 0, -1, -2], "charge_transition_levels": [{"transition": "(+1/0)", "above_valence_band_eV": {"HSE06": 1.05, "PBE0": 1.44, "r2SCAN": 0.24, "r2SCAN_in_the_large_cell": 0.26}, "below_conduction_band_in_HSE06_eV": 3.13}, {"transition": "(0/-1)", "above_valence_band_eV": {"HSE06": 1.34, "PBE0": 1.73, "r2SCAN": 0.61, "r2SCAN_in_the_large_cell": 0.62}, "below_conduction_band_in_HSE06_eV": 2.84}, {"transition": "(-1/-2)", "above_valence_band_eV": {"HSE06": 1.61, "PBE0": 2.0, "r2SCAN": 0.84, "r2SCAN_in_the_large_cell": 0.84}, "below_conduction_band_in_HSE06_eV": 2.57}]}, "Si_Ga": {"stable_charges_in_HSE06": [1], "charge_transition_levels": []}}, "states": [{"method": "HSE06", "charge": 1, "stable_for_fermi_levels_eV": [0.0, 1.11], "net_spin_μB": 2, "structure": "One Li lies on a 4-fold site of Ga, with 4 O at 1.84 to 1.97 Å. One Si lies on a 4-fold site of Ga, with 4 O at 1.60 to 1.67 Å. Those two atoms are 2.89 Å apart. Its largest moments, in μB, are 0.93 on O and 0.83 on O.", "energy_eV": {"HSE06": 6724.612}, "of_which_Kumagai_Oba_correction_eV": -0.004, "nearest_atoms": ["Li -0.04 1.44 0.10", "Si 0.04 -1.44 -0.10", "O 0.96 -0.15 0.19", "O -0.40 -1.46 -1.71", "O 0.90 -2.85 0.14", "O -1.22 -1.48 0.99", "O -1.42 1.59 1.32", "O 0.97 3.09 0.33", "O -0.36 1.59 -1.84"]}, {"method": "HSE06", "charge": 0, "stable_for_fermi_levels_eV": [1.11, 1.33], "net_spin_μB": 1, "structure": "One Li lies on a 4-fold site of Ga, with 4 O at 1.85 to 1.99 Å. One Si lies on a 4-fold site of Ga, with 4 O at 1.60 to 1.67 Å. Those two atoms are 2.89 Å apart. Its largest moments, in μB, are 0.83 on O.", "energy_eV": {"HSE06": 6725.724}, "of_which_Kumagai_Oba_correction_eV": 0, "nearest_atoms": ["Li -0.07 1.44 0.01", "Si 0.07 -1.44 -0.01", "O 0.98 -0.16 0.28", "O -0.38 -1.47 -1.60", "O 0.93 -2.85 0.23", "O -1.19 -1.49 1.09", "O -0.43 1.59 -1.80", "O -1.39 1.59 1.38", "O 0.99 3.08 0.39"], "next_state_found": {"method": "HSE06", "higher_by_eV": {"HSE06": 0.19}, "net_spin_μB": 1, "structure": "One Si lies on a 4-fold site of Ga, with 4 O at 1.61 to 1.67 Å. One Li lies on a 6-fold site of Ga, with 6 O at 1.97 to 2.25 Å. Those two atoms are 3.32 Å apart. Its largest moments, in μB, are 0.91 on O."}}, {"method": "HSE06", "charge": -1, "stable_for_fermi_levels_eV": [1.33, 4.18], "net_spin_μB": 0, "structure": "One Si lies on a 4-fold site of Ga, with 4 O at 1.61 to 1.67 Å. One Li lies on a 6-fold site of Ga, with 6 O at 1.99 to 2.28 Å. Those two atoms are 3.40 Å apart.", "energy_eV": {"HSE06": 6727.058}, "of_which_Kumagai_Oba_correction_eV": 0.279, "nearest_atoms": ["Si -1.50 0.75 -0.29", "Li 1.50 -0.75 0.29", "O -0.66 -0.60 -0.04", "O -0.61 2.11 -0.02", "O -1.94 0.77 -1.88", "O -2.73 0.79 0.85", "O 1.84 -2.35 -0.83", "O 1.90 0.84 -0.85", "O 3.39 -0.76 1.15", "O 1.28 0.89 1.82", "O 1.27 -2.41 1.82"], "next_state_found": {"method": "HSE06", "higher_by_eV": {"HSE06": 0.09}, "net_spin_μB": 0, "structure": "One Li lies on a 4-fold site of Ga, with 4 O at 1.88 to 1.97 Å. One Si lies on a 4-fold site of Ga, with 4 O at 1.60 to 1.67 Å. Those two atoms are 2.98 Å apart."}}], "search": {"charges_tried": [-3, -2, -1, 0, 1, 2], "r2SCAN_relaxations_in_the_small_cell": 376, "r2SCAN_relaxations_in_the_main_cell": 21, "HSE06_relaxations": 18}, "host_crystal": {"lattice": "relaxed in r²SCAN", "primitive_cell_Å": ["0.0000 3.0389 0.0000", "-1.3883 0.0000 5.6397", "6.1273 -1.5195 0.0024"], "atoms_Å": ["Ga 0.7000 0.0000 1.6630", "Ga 4.0390 1.5195 3.9792", "Ga 3.9246 0.0000 1.0480", "Ga 0.8144 1.5195 4.5941", "O 1.1667 0.0000 3.4363", "O 3.5723 1.5195 2.2059", "O 2.0360 0.0000 0.3591", "O 2.7030 1.5195 5.2830", "O 5.0319 0.0000 4.2674", "O -0.2929 1.5195 1.3748"], "static_permittivity_in_r2SCAN_xx_yy_zz": [10.2, 10.4, 12.2], "supercells": {"small": {"atoms": 80, "nearest_image_Å": 9.5}, "main": {"atoms": 170, "nearest_image_Å": 12.6, "matrix": [[-2, -2, -1], [-4, 1, 0], [1, -1, -2]], "k_point": [0.23, -0.188, -0.083]}, "large": {"atoms": 340, "nearest_image_Å": 16.3}}}, "notes_on_the_results": {"notes_with_values_in_HSE06_unless_they_name_another_method": ["Li_Ga(+1) has another spin within 0.1 eV, so its spin is undecided.", "Li_Ga(+2) has a state in which atoms of the host have joined or left their sites to take the further holes, which isn't counted. It would lie under the less positive charges for a Fermi level below 1.05 eV.", "In HSE06 the host traps a hole by itself, 0.24 eV from the band's edge, so a further one that a defect holds no more than 0.05 eV deeper isn't counted."]}, "run_times": ["search of many r²SCAN relaxations, four at a time, in the small cell, 10 runs (80 atoms): 773 to 1,615 s each on 16 vCPUs (AMD EPYC).", "r²SCAN relaxation, in the main cell, 23 runs: 52 to 269 s each on 8 vCPUs (AMD EPYC).", "HSE06 band edges, in the primitive cell (10 atoms): 16 s on 32 vCPUs (AMD EPYC).", "r²SCAN band edges, in the primitive cell, 2 runs (10 atoms): 4 to 44 s each on 32 vCPUs (AMD EPYC).", "HSE06 relaxation, in the main cell, 19 runs: 7 to 26 s each on one H100.", "r²SCAN relaxation, in the large cell: 58 s on 32 vCPUs (AMD EPYC).", "r²SCAN relaxation, in the large cell, 4 runs: 6 to 12 s each on one H100.", "PBE0 relaxation, in the main cell, 5 runs: 6 to 14 s each on one H100.", "PBE0 band edges, in the primitive cell (10 atoms): 13 s on 32 vCPUs (AMD EPYC)."]}